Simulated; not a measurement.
{"formula": "K2GeF6", "space_group": "P-3m1", "property": "point defect", "of": {"defect": "K vacancy"}, "method": {"name": "r²SCAN supercell at one k-point, searched from several starting structures in PBEsol, corrected for its size, and set against HSE06's band edges", "program": "VASP 6.6.1, with our DFT code for the band edges and the permittivity, and pydefect 0.10.1 for the correction", "known_error": "This sort of defect wasn't checked systematically, but donors' levels deeper than 0.1 eV were 0.4 eV from measured ones on average, and anion vacancies' 0.6 eV, and localised holes were up to 0.8 eV too deep; formation energies were 0.5 eV off for Schottky and Frenkel pairs, nearly all in halides, and a like calculation of neutral oxygen vacancies was 0.8 eV off."}, "notes": ["Charges from +1 to −1 were calculated, in a supercell of 54 atoms whose images lie 9.7 Å apart. There, at one mean-value k-point, away from Γ, VASP relaxed eight defect structures with PBEsol, and then, with r²SCAN, the best at each charge that the defect held. A relaxation stops, often at its first step in the second functional, once it is predicted to gain under 4 meV more in the first or 8 meV in the second, and that gain is counted. One that runs out of steps may have up to 50 meV left. The size correction (after Kumagai and Oba) uses a static permittivity of 5.7 to 7.5 by axis.", "The remaining notes are on the crystal's structure and ground state.", "The gap of a halide in r²SCAN is typically 25 to 35% too narrow, by our tests."], "caution": "Some of these results are doubtful; see the notes after them.", "values": {"host_band_gap_eV": 8.74, "stable_charges": [0, -1], "further_charges_may_be_stable": true, "transition_levels": [{"charges": "0/-1", "above_valence_band_eV": 2.54, "below_conduction_band_eV": 6.21, "kind": "hole localised at the defect"}], "formation_energy_with_fermi_level_at_valence_band_top_eV": {"0": 0.86, "-1": 3.4}, "formation_energy_with_fermi_level_in_mid_gap_eV": -0.97, "growth_for_these_energies": {"favours_the_defect": "most", "chemical_potentials_from_elements_at_0_K_eV": {"K": -5.87}, "in_equilibrium_with": ["F₂ gas at 1000 K and 1 bar", "solid KGeF₅ (structure by analogy)"]}, "opposite_growth": {"chemical_potentials_from_elements_at_0_K_eV": {"K": -2.03}, "in_equilibrium_with": ["elemental Ge", "solid KF from the Materials Project"], "adds_to_formation_energy_eV": 3.83}, "unpaired_electrons": {"0": 1, "-1": 0}, "capture_of_a_carrier": {"charge_before": 0, "captures": "electron", "zero_phonon_line_eV": 6.21, "relaxation_energy_eV": 2.45, "mean_phonon_energy_meV": 36, "huang_rhys_factor": 68.4, "classical_barrier_to_nonradiative_capture_eV": 1.44, "emission_peak_if_radiative_eV": 3.76, "emission_width_at_300_K_eV": 0.9}}, "structure": {"cell": {"a": 5.61, "c": 4.614}, "sites": [["K", "2d", "1/3", "2/3", 0.2991], ["Ge", "1a", 0, 0, 0], ["F", "6i", 0.1539, 0.8461, 0.7805]], "relaxed_in": "r²SCAN", "starting_structure": "a measured one from the Crystallography Open Database"}, "ground_state": {"method": "r²SCAN", "program": "our DFT code", "energy_above_hull_meV_per_atom": 0, "magnetic_order": "none"}, "notes_on_the_results": {"notes": ["Aligned by the mean electrostatic potential, HSE06's valence-band top lies 1.13 eV below r²SCAN's, and its conduction-band bottom 0.37 eV above r²SCAN's, whose gap is 7.24 eV with the supercell's settings. Unless it is said below, a deep level stays put while those edges move, so its depth changes by that edge's shift.", "At the level (0/−1) the hole is localised on a single F (one with 1 Ge and 3 K neighbours). Its energy is taken from the orbital that it empties, in the distorted cell with that orbital filled, since r²SCAN would spread it out, and moves with the valence-band top from r²SCAN to HSE06. It isn't known whether the defect can turn positive, since no starting structure put a second hole into the first one's distortion.", "At a charge of −1, its 12 nearest F (at first 2.82 to 2.96 Å away) move about 0.05 Å outwards. At a charge of 0 the defect has the localised hole. 93% of its orbital is on one F. The F's bond to Ge, of 1.81 Å, lengthens by 0.44 Å, and its 3 bonds to K, of 2.78 Å, lengthen by between 0.04 and 0.16 Å.", "At a charge of 0 the defect can capture an electron from the conduction-band bottom, which frees 6.21 eV. The atoms then move, by 4.4 amu^½ Å in mass-weighted distance, and give 2.45 eV to phonons, so the emission peaks at 3.76 eV. Of that relaxation, 0.71 eV is the correction for the cell's size, mostly for the ions' polarisation beyond it. The motion and its forces are only those within the cell. By the forces that set off that motion, the phonons' mean energy is 36 meV, and so the Huang–Rhys factor is 68. That makes the band 0.70 eV wide at half its height in the cold, and 0.90 eV at 300 K. The two states' parabolas cross 1.4 eV up, which is the classical barrier to capture without light. Any error in HSE06's gap passes into these energies. Stiff modes rule the phonons' mean energy, so the Huang–Rhys factor is a lower bound. The electron is taken from its band's edge, though by this method it first traps itself in this crystal, by 1.57 eV, which would lower the zero-phonon line by as much. In our tests in GaN, this method's emission peaks were 0.15 to 0.9 eV too low.", "By this method a hole also traps itself in the perfect crystal, by 1.75 eV, so no more than the rest of its depth binds it to the defect.", "With the Fermi level at the valence-band top, the formation energy is 2.00 eV at a charge of +1. By these runs that charge is never stable, and in a larger cell the defect may not keep it.", "F₂ is taken as no richer than at 1000 K and 1 bar, and all else is at 0 K. With the Fermi level less than 5.35 eV below the conduction-band bottom its energy is below zero, so it would form until it had pushed the Fermi level back.", "HSE06 often makes so wide a gap too narrow, by a few tenths of an eV or, in the widest, by over 2 eV, so levels may lie further from one edge or both than is given, and one just inside the true gap may be missed. The edges' error also passes into the formation energies of charged states, and of those with a shallow or localised carrier."]}, "run_times": {"this_property": ["Our DFT code, r²SCAN single point (9 atoms, 80 k-points): 5 s on 4 vCPUs (AMD EPYC).", "Our DFT code, HSE06 single point with band energies (9 atoms, 48 k-points, bands at 2 k-points): 18 s on 16 vCPUs (AMD EPYC).", "Our DFT code, r²SCAN single point with band energies (9 atoms, 175 k-points, bands at 4 k-points): 7 s on 4 vCPUs (AMD EPYC).", "Our DFT code, r²SCAN DFPT Γ-point phonons, permittivity and Born charges with their ground state (9 atoms, 80 k-points, further k-points of its own for the field's response): 13 s on 16 vCPUs (AMD EPYC).", "pydefect, finite-size charge corrections, 17 runs: 2 to 4 s each on 4 vCPUs, summing to 39 s.", "Its runs, timed or not, include those on the perfect crystal, and any on an element, but not those behind its hull of competing phases."]}}